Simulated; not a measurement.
{"formula": "WMoSeS3", "space_group": "P3m1", "property": "refractive index and optical absorption", "method": {"name": "r²SCAN+rVV10 by independent particles, moved to HSE06's gap, without excitons, local fields, phonons or spin–orbit coupling", "program": "dft", "known_error": "In our tests on 54 crystals with direct gaps over 1.2 eV, it missed the refractive index measured below the gap by 3% on average, while Abbe numbers were about a quarter too high, and absorption near the edge was often only half the measured."}, "notes": ["Local fields would lower the index and the absorption most for light polarised perpendicular to its layers. In our tests on four layered semiconductors, that index less the one within the layers was 0.2 to 0.6 too high, so a large birefringence may be half the real one, and a small one many times too small or of the wrong sign. If p, d or f levels of W form a band edge, spin–orbit coupling mixes them, which can brighten a weak or forbidden transition, though not one that parity forbids, and can shrink the spread between polarisations.", "The onsets share the error of HSE06's gap. In our tests on 150 semiconductors to which it gave 1 to 4 eV, HSE06 missed the measured gap by 0.3 eV on average, and was up to about 1 eV too narrow in ionic ones."], "caution": "Some of these results are doubtful; see the notes after them.", "structure": {"cell": {"a": 3.201, "c": 25.276}, "sites": [["W", "1a", 0, 0, 0], ["W", "1b", "1/3", "2/3", 0.2461], ["Mo", "1a", 0, 0, 0.4917], ["Mo", "1b", "1/3", "2/3", 0.7455], ["Se", "1a", 0, 0, 0.6784], ["Se", "1a", 0, 0, 0.8125], ["S", "1a", 0, 0, 0.1847], ["S", "1a", 0, 0, 0.3075], ["S", "1b", "1/3", "2/3", 0.0614], ["S", "1b", "1/3", "2/3", 0.4305], ["S", "1b", "1/3", "2/3", 0.5529], ["S", "1b", "1/3", "2/3", 0.9386]], "relaxed_in": "r²SCAN+rVV10", "starting_structure": "a calculated one from the Alexandria database"}, "values": {"refractive_index_at_long_wavelengths": 3.43, "electronic_permittivity": 11.9, "refractive_index_at_589_nm": 4.33, "refractive_index_at_589_nm_by_polarisation": {"across c": 4.9, "along c": 3.18}, "birefringence_at_long_wavelengths": 0.754, "birefringence_at_589_nm": 1.717, "abbe_number": null, "onset_of_direct_absorption_at_1_per_μm_eV": 1.99, "onset_above_band_gap_eV": 0.87, "onset_of_direct_absorption_at_10_per_μm_eV": 2.2, "direct_absorption_at_589_nm_per_μm": 5.4, "efficiency_of_an_ideal_solar_cell_0.5_μm_thick_by_direct_absorption_percent": 12.0}, "ground_state": {"method": "r²SCAN+rVV10", "program": "dft", "energy_above_hull_meV_per_atom": 10, "magnetic_order": "none"}, "notes_on_the_results": {"notes": ["Every transition is moved up by 0.28 eV, which makes the least direct gap 1.27 eV, as in HSE06. The band gap in HSE06 is 1.12 eV, and without phonons nothing is absorbed between the two.", "The transition across r²SCAN+rVV10's least direct gap, at K, is forbidden or nearly so: its Kane energy 2|p|²/m is under 0.01 eV. The first transition at that point whose mean Kane energy is 1 eV or more lies 0.74 eV higher.", "Direct absorption that is under 1 per μm, but can still matter in a thick piece, begins at the least direct gap of 1.27 eV.", "Some polarisation reaches 1 per μm at 1.98 eV, and at 2.52 eV all of them do, a spread of 0.54 eV. By axis, it is first reached at 1.98 eV across c and 2.52 eV along c.", "Up to 8 eV, the mean ε₂, smoothed, has peaks of 16 at 3.2 eV and 13 at 5.3 eV.", "Light of 589 nm lies above the direct gap, so the index there is the real part of a complex one, which we haven't tested and which can change fast with the wavelength. The mean index rises by 0.4332 from 656 to 486 nm, for an Abbe number of 7.7, which doesn't count, since the crystal absorbs at or near those wavelengths.", "The mean indices, the absorption, its onsets and the efficiency are from n and k averaged over the three principal polarisations, whose permittivities are the eigenvalues of the complex tensor. The electronic permittivity is the mean of those eigenvalues in the static limit, and so needn't be the mean index squared. At 589 nm the three polarisations have indices of 3.18, 4.90 and 4.90, and coefficients 4πk/λ of 0.07, 8.1 and 8.1 per μm. Where the polarisations differ much, a real film or powder can be far from their mean, depending on its grains' size and orientation.", "Sunlight (AM1.5G) offers 43.9 mA/cm² above the band gap of 1.12 eV, of which a film 500 nm thick on a mirror, with no reflection at its front, absorbs 16.3 by direct transitions. With only the radiative loss of a perfect absorber with that gap, a film's efficiency would be 12.0%.", "Spin–orbit coupling, which is left out, narrows the least direct gap by 0.14 eV, and may move the onsets by as much.", "The remaining notes are on the crystal's structure and ground state.", "At its size, the gap in r²SCAN+rVV10 is typically 20 to 40% too narrow, by our tests, and can be under half the real one."]}, "run_times": {"this_property": ["HSE06 single point with band energies (12 atoms, 144 k-points, bands at 4 k-points): 79 s on 16 vCPUs (AMD EPYC).", "HSE06 single point (12 atoms, 144 k-points): 60 min on 16 vCPUs (AMD EPYC).", "r²SCAN+rVV10 single point with independent-particle optics, 2 runs (12 atoms, 225 k-points): 51 s (1 k-point for the optics, 37 empty bands) and 5.0 min (65 empty bands) on 4 vCPUs (AMD EPYC).", "Together these used 17 vCPU-hours."]}}